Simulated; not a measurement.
{"formula": "Sc3WRu4", "space_group": "R-3m", "property": "optical response and colour of a metal", "method": {"name": "r²SCAN", "program": "dft", "known_error": "In our tests on 21 metals, its reflectance near 633 nm missed the measured one by 4 percentage points in the median, but by 19 to 28 in copper, TiN and AuAl₂, and in an earlier test by 38 in VN."}, "notes": ["The spectrum is that of independent particles, without local fields or spin–orbit coupling. The free electrons' damping isn't calculated, but taken as 0.1 eV. The transitions between bands are smeared by 0.1 eV, and their lifetimes, which would smooth peaks and dips, are left out.", "A reflectance is a flat surface's at normal incidence, and the colour is that of its mirror reflection in daylight. They and ε are means over polarisations. The film is free-standing and has that mean ε, and the sunlight is AM1.5G. The sphere is far smaller than the wavelength, and a value for a range is a mean over photon energy.", "The lowest plasmon is taken as the first energy at which ε₁ rises through zero with an ε₂ under 2, or under 5 if that zero is sharp. The strongest peak of energy loss can lie far higher. Over 8 eV ε₁ often grazes zero, so the plasmon can be many eV wide, and another zero could have counted. Its energy hasn't been tested against measurement."], "structure": {"cell": {"a": 4.475, "c": 21.931}, "sites": [["Sc", "3a", 0, 0, 0], ["Sc", "6c", 0, 0, 0.2514], ["W", "3b", 0, 0, 0.5], ["Ru", "6c", 0, 0, 0.1299], ["Ru", "6c", 0, 0, 0.3805]], "relaxed_in": "r²SCAN", "starting_structure": "a guess, made by putting other elements into another crystal's structure, and relaxing or resizing it with learned potentials"}, "values": {"unscreened_plasma_energy_of_free_electrons_eV": 4.66, "polarisation_of_plasmon_and_onset": "none, as they are those of the mean ε", "lowest_plasmon_eV": 11.41, "interband_onset_eV": null, "reflectance_percent": {"450 nm": 54, "550 nm": 56, "633 nm": 57, "650 nm": 57}, "permittivity_at_633_nm": {"ε1": 8.1, "ε2": 31}, "interband_ε2": {"0.5 eV": 17, "0.75 eV": 19, "1 eV": 16, "1.25 eV": 22, "1.5 eV": 33, "2 eV": 30, "3 eV": 23, "5 eV": 14}, "colour_CIELAB": {"L*": 79, "a*": 0, "b*": 2, "C*": 2}, "sunlight_absorbed_by_an_opaque_piece_percent": 44, "daylight_through_a_10_nm_film_percent": 16, "width_of_hyperbolic_range_eV": 0.0, "absorption_of_a_small_sphere_in_water_um2_per_um3": {"400 to 700 nm": 9.3, "700 to 1350 nm": 3.3}, "mean_interband_ε2_from_800_to_2500_nm": 21}, "ground_state": {"method": "r²SCAN", "program": "dft", "energy_above_hull_meV_per_atom": 0, "magnetic_order": "none"}, "notes_on_the_results": {"notes": ["The free electrons' plasma energy is 4.66 eV (4.6 across c and 4.7 along c). The mean ε₁ first rises through zero at 0.84 eV, but with an ε₂ of 19 that is too damped to count as a plasmon. The lowest zero that is sharp, or has little loss, is the plasmon at 11.41 eV.", "Up to 8 eV, the mean ε₂ of the transitions between bands has local peaks of 20 at 0.6 eV and 34 at 1.6 eV. It is already over 1 at 0.3 eV, the lowest energy that is looked at, so no onset is given. A clear window, in which it stays under 1 just above the plasmon, is looked for only where the plasmon lies under 5 eV.", "Between 0.5 and 5 eV, a small sphere of it in water absorbs with its most prominent peak at 0.86 eV, where its cross-section for each volume is 4.7 μm² per μm³ and ε is −0.10 + 18i for the polarisation that absorbs most. By 5 eV that cross-section has risen further, to 38. The sphere's plasmon needs ε₁ near −3.5 and a small ε₂.", "From 3.72 eV to 4.27 eV, ε₁ is negative for one polarisation and positive for another, and that is the widest of several such stretches. But to count as hyperbolic it has to be larger in size than ε₂ in both, and no such range is 0.05 eV wide. Within that stretch it comes nearest at 3.84 eV, where ε is −2.9 + 21i across c and 1.0 + 17i along c."]}, "run_times": {"this_property": ["r²SCAN single point with independent-particle optics (8 atoms, 500 k-points, 135 bands, k·p interpolation between the k-points): 1.7 min on 4 vCPUs (AMD EPYC)."]}}